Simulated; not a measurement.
{"film": "borosilicate glass with four B to 15 Si", "guest": "Nb", "method": "Plane-wave PAW DFT in our DFT code, at Γ, in fixed periodic cells with one added atom of the guest. Many starts were proposed by a learned potential, and r²SCAN found every structure here, with a cutoff of 330 eV, coarse grids and a held total spin. Energies are single points at those structures, with a free spin and the program's search for lower electronic states, in r²SCAN, r²SCAN+rVV10 and PBEsol at 570 eV, and in HSE06 and DD-PBE0 at 510 eV. (The cutoffs are smooth, and the program's warnings quote their upper ends, 10% higher.) Another method may prefer another site, spin or path than r²SCAN's. DD-PBE0 is PBE0 with 1/ε∞ of exact exchange, here 0.47. A full shell with a wide gap was tested for a magnetic state only in r²SCAN. There is no spin–orbit coupling, and no thermal or zero-point term. A cell's highest filled and lowest empty Kohn–Sham levels are given where they lie at the guest, shifted for its images, which can put them outside the gap.", "cells": "The film is modelled by 5 periodic cells, with no surface, which were chosen from 12 for a low energy and a wide gap. Each was built from chosen groups, with no dangling bond, by Wooten, Winer and Weaire's bond switching on our own rough springs, at a chosen 2.12 g/cm³, so its chemistry is assumed, and a deposited film has more defects. The learned potential PET-MAD-S 1.6 then relaxed each, with or without a brief anneal, and kept whichever of 40 or more local disturbances lowered it, and r²SCAN+rVV10 relaxed it to zero stress. This record uses 2 of them.", "check_against_measurements": "We found no measured energy of solution or charge level to check these against. Ten ions' bonds in silica, two silicate glasses and As₂Se₃ were a mean of 3.7% from those in X-ray absorption, and mostly too long, which missed our mark of 3%. The measured ions have compensating charges nearby, which these lack, and six are in a glass of another composition.", "known_errors": "Cells scatter by a median 0.14 eV, and in 10 trials another seed's first search moved the stablest energy by a mean of 0.15 eV (each about 6% of a typical one), and at worst by 0.65 eV. In cells four times as large, 9 energies at charge +1 moved by a mean of 0.02 eV (about 1%), 16 at +2 by 0.10 eV (2%), and 10 at higher charges by 0.25 eV (5%), and at worst by 0.53 eV. About a tenth of charged sites have a potential that is centred away from the guest, and can be further off. VASP's r²SCAN, at the same structures, differed from 21 energies of solution by a mean of 0.04 eV (1.5%). A search twice as hard found a site over 0.1 eV lower for 16 of 81 charges, and ended that much higher for 3. Real films have rarer and deeper sites, and other defects, than a few small cells do, and their density may differ.", "film_alone": {"atoms_in_a_cell": {"Si": 30, "B": 8, "O": 72}, "density_g_per_cm3": 2.11, "r²SCAN_permittivity_at_Γ_as_a_median_of_three_cells": {"static": 3.62, "optical": 2.11}, "gap_at_Γ_eV": {"r²SCAN": 6.36, "r²SCAN+rVV10": 6.22, "PBEsol": 5.68, "HSE06": 7.48, "DD-PBE0": 10.54}}, "definitions": "An energy of solution is that of moving one atom from its own crystal (bcc Nb, relaxed in each semilocal method on a dense mesh), or from the vacuum, to the lowest site found in a cell. Any electrons go to or from the middle of that method's gap. A real contact sets another Fermi level, and each eV higher adds the charge × 1 eV, so a negative energy needn't mean that the metal dissolves. A charge is the whole cell's, and needn't be the guest's oxidation state. Its images are corrected by Kumagai and Oba's scheme. Charges from 0 to +3 were tried. A learned potential relaxed over 100 starts in a cell, in its voids and its bonds, and at each charge r²SCAN relaxed the lowest few and some others. The guest replaces no atom, so a slow reaction with the film could end lower. A charge has values only if r²SCAN leaves no loose electron, hole or spin in the film in at least half of the cells, though the film's own bonds may take up or give a pair of electrons. A level under 0 or over the gap lies in a band. Two of the film's atoms count as bonded up to 0.33 Å over their covalent radii's sum, unless both are Si, Ge, B or P and they share two or more N, O or C neighbours. A bond is listed as broken or made only if their distance also changes by over 0.5 Å, and a metal's contacts with metals, Si or Ge aren't listed.", "stablest_charge_at_mid-gap": {"r²SCAN": "+1", "r²SCAN+rVV10": "+1", "PBEsol": "+1", "HSE06": "+1", "DD-PBE0": "+2"}, "its_mean_energy_of_solution_eV": {"from_its_crystal": {"r²SCAN": 3.7, "r²SCAN+rVV10": 3.62, "PBEsol": 4.08}, "from_the_free_atom": {"r²SCAN": -2.72, "r²SCAN+rVV10": -3.14, "PBEsol": -3.62, "HSE06": -2.8, "DD-PBE0": -3.27}}, "references'_moments_μB": {"the_free_atom": 5.0}, "mean_charge_levels_over_the_valence_edge_eV": {"r²SCAN": {"+3/+2": 0.77, "+2/+1": 2.48, "+1/0": 3.62}, "r²SCAN+rVV10": {"+3/+2": 0.79, "+2/+1": 2.48, "+1/0": 3.6}, "PBEsol": {"+3/+2": 0.85, "+2/+1": 1.74, "+1/0": 3.12}, "HSE06": {"+3/+2": 1.61, "+2/+1": 3.4, "+1/0": 4.63}, "DD-PBE0": {"+3/+2": 3.41, "+2/+1": 5.66, "+1/0": 6.78}}, "methods_agree_on": {"the_stablest_charge": false, "the_sign_from_its_crystal": true, "the_sign_from_the_free_atom": true}, "by_charge": {"0": {"mean_from_its_crystal_eV": {"r²SCAN": 4.14, "r²SCAN+rVV10": 4.11, "PBEsol": 4.36}, "mean_from_the_free_atom_eV": {"r²SCAN": -2.28, "r²SCAN+rVV10": -2.65, "PBEsol": -3.34, "HSE06": -1.91, "DD-PBE0": -1.37}, "r²SCAN_lowest_sites": {"cell 1": {"from_its_crystal_eV": 4.25, "film's_bonds_changed": {"broken": {"Si–O": 1}}, "neighbours_Å": "O 1.85, B 2.17, O 2.23, O 2.26, O 2.58, Si 2.65", "guest's_Bader_charge_e": 1.52, "cell's_moment_μB": 1.0, "guest's_Hirshfeld_moment_μB": 0.86, "highest_filled_level": {"over_the_film's_valence_edge_eV": 3.32, "share_on_the_guest": 0.74}, "lowest_empty_level": {"over_the_film's_valence_edge_eV": 4.9, "share_on_the_guest": 0.61}, "atoms_within_3.6_Å_of_the_guest_xyz": "O -0.10 -1.69 0.74; B 0.15 1.55 1.51; O 1.51 1.40 0.87; O -0.75 2.08 0.46; O 1.27 1.51 -1.67; Si -2.30 -0.49 -1.23; Si 2.21 2.09 -0.42; B -0.91 -2.60 1.40; O 0.07 1.96 2.81; O -1.86 -2.10 2.21"}, "cell 2": {"from_its_crystal_eV": 4.04, "film's_bonds_changed": {"broken": {"B–O": 2}}, "neighbours_Å": "O 1.89, O 1.95, B 1.98, O 2.16, O 2.80", "guest's_Bader_charge_e": 1.92, "cell's_moment_μB": 1.0, "guest's_Hirshfeld_moment_μB": 0.59, "highest_filled_level": {"over_the_film's_valence_edge_eV": 3.11, "share_on_the_guest": 0.46}, "lowest_empty_level": {"over_the_film's_valence_edge_eV": 4.71, "share_on_the_guest": 0.44}, "atoms_within_3.6_Å_of_the_guest_xyz": "O 1.32 1.06 -0.84; O 1.07 -0.94 1.33; B -0.21 -1.26 -1.52; O -1.90 0.87 -0.54; B -2.02 -0.39 -1.33; O -1.74 0.98 1.96; Si -2.50 1.71 0.72; O -2.86 -1.34 -0.69; Si 2.55 -1.57 1.30; O -0.07 -2.06 -2.56; Si 2.53 1.43 -1.83; O -2.22 -0.18 -2.70"}}}, "+1": {"mean_from_its_crystal_eV": {"r²SCAN": 3.7, "r²SCAN+rVV10": 3.62, "PBEsol": 4.08}, "mean_from_the_free_atom_eV": {"r²SCAN": -2.72, "r²SCAN+rVV10": -3.14, "PBEsol": -3.62, "HSE06": -2.8, "DD-PBE0": -2.88}, "r²SCAN_lowest_sites": {"cell 1": {"from_its_crystal_eV": 3.69, "charge_correction_in_that_eV": 0.45, "film's_bonds_changed": {"broken": {"Si–O": 1}}, "neighbours_Å": "O 1.93, O 2.26, O 2.32, O 2.33, O 2.35, Si 2.51, O 2.59", "guest's_Bader_charge_e": 1.67, "cell's_moment_μB": 2.0, "guest's_Hirshfeld_moment_μB": 1.54, "highest_filled_level": {"over_the_film's_valence_edge_eV": 2.41, "share_on_the_guest": 0.69}, "lowest_empty_level": {"over_the_film's_valence_edge_eV": 4.43, "share_on_the_guest": 0.59}, "atoms_within_3.6_Å_of_the_guest_xyz": "O 0.94 0.63 -1.56; O 1.08 -1.99 -0.11; O -0.58 1.24 1.88; O -1.01 2.09 -0.23; O -0.93 -1.94 0.96; Si -1.86 -0.56 -1.59; O 1.90 1.07 1.39; B -1.43 2.03 1.07; B 0.08 -2.77 0.48; Si 2.46 0.23 -1.86; Si 0.89 1.53 2.59; O -3.03 -1.24 -0.58; O -2.33 0.92 -2.20; B 2.19 -2.35 -0.93; Si -2.62 -1.98 0.79; Si -1.87 2.37 -1.67; O 2.69 -1.39 -1.71"}, "cell 2": {"from_its_crystal_eV": 3.71, "charge_correction_in_that_eV": 0.46, "film's_bonds_changed": {"broken": {"Si–O": 1}}, "neighbours_Å": "O 1.91, O 2.33, O 2.33, O 2.37, Si 2.47, O 2.58, O 2.88", "guest's_Bader_charge_e": 1.67, "cell's_moment_μB": 2.0, "guest's_Hirshfeld_moment_μB": 1.66, "highest_filled_level": {"over_the_film's_valence_edge_eV": 2.51, "share_on_the_guest": 0.67}, "lowest_empty_level": {"over_the_film's_valence_edge_eV": 4.25, "share_on_the_guest": 0.68}, "atoms_within_3.6_Å_of_the_guest_xyz": "O -1.28 -0.50 -1.33; O 0.65 0.31 2.22; O 0.04 -2.31 0.33; O 2.29 0.44 0.44; Si -1.64 1.54 1.01; O -0.63 2.50 0.02; O 1.52 -1.73 -1.73; Si 2.28 0.13 2.07; Si 1.23 -2.93 -0.68; B -0.08 1.19 3.06; O -1.17 1.84 2.58; Si -2.56 -0.11 -2.21; B 3.24 0.84 -0.51; Si -0.32 -3.04 1.79"}}}, "+2": {"mean_from_its_crystal_eV": {"r²SCAN": 4.41, "r²SCAN+rVV10": 4.25, "PBEsol": 5.18}, "mean_from_the_free_atom_eV": {"r²SCAN": -2.02, "r²SCAN+rVV10": -2.51, "PBEsol": -2.52, "HSE06": -2.45, "DD-PBE0": -3.27}, "r²SCAN_lowest_sites": {"cell 1": {"from_its_crystal_eV": 4.67, "charge_correction_in_that_eV": 1.79, "film's_bonds_changed": "none", "neighbours_Å": "O 2.19, O 2.21, O 2.24, O 2.31, O 2.32", "guest's_Bader_charge_e": 1.54, "cell's_moment_μB": 3.0, "guest's_Hirshfeld_moment_μB": 2.56, "highest_filled_level": {"over_the_film's_valence_edge_eV": 0.59, "share_on_the_guest": 0.81}, "lowest_empty_level": {"over_the_film's_valence_edge_eV": 2.72, "share_on_the_guest": 0.72}, "atoms_within_3.6_Å_of_the_guest_xyz": "O 1.49 -0.39 -1.55; O -1.63 1.25 0.81; O -1.46 -0.90 1.43; O 0.78 -1.80 1.21; O -0.27 1.39 -1.84; B -2.01 0.33 1.77; Si 0.44 0.20 -2.72; Si -0.47 -1.92 2.29; O -0.66 -0.91 -2.99; Si 3.08 -0.93 -1.41; O -2.90 -1.33 -1.50; O 3.08 -1.75 -0.04"}, "cell 2": {"from_its_crystal_eV": 4.14, "charge_correction_in_that_eV": 1.78, "film's_bonds_changed": "none", "neighbours_Å": "O 2.28, O 2.30, O 2.30, O 2.31, O 2.42, O 2.48", "guest's_Bader_charge_e": 1.57, "cell's_moment_μB": 3.0, "guest's_Hirshfeld_moment_μB": 2.54, "highest_filled_level": {"over_the_film's_valence_edge_eV": 0.87, "share_on_the_guest": 0.79}, "lowest_empty_level": {"over_the_film's_valence_edge_eV": 3.4, "share_on_the_guest": 0.67}, "atoms_within_3.6_Å_of_the_guest_xyz": "O 1.64 0.36 1.54; O -2.15 -0.29 0.74; O 0.91 -2.03 -0.61; O -1.54 -0.41 -1.67; O 2.34 0.06 -0.61; O -1.12 1.98 0.99; B 2.55 0.76 0.58; Si 2.32 -1.44 -1.31; Si -2.91 -0.47 -0.75; Si -2.29 1.05 1.72; O -0.61 -2.88 1.38; O 0.01 -0.35 3.26; B -1.28 -0.87 -3.00; Si 0.61 -3.33 0.40; Si 1.60 -0.20 3.11"}}}, "+3": {"mean_from_its_crystal_eV": {"r²SCAN": 6.82, "r²SCAN+rVV10": 6.57, "PBEsol": 7.18}, "mean_from_the_free_atom_eV": {"r²SCAN": 0.4, "r²SCAN+rVV10": -0.19, "PBEsol": -0.53, "HSE06": -0.32, "DD-PBE0": -1.41}, "r²SCAN_lowest_sites": {"cell 1": {"from_its_crystal_eV": 7.01, "charge_correction_in_that_eV": 3.82, "film's_bonds_changed": "none", "neighbours_Å": "O 2.10, O 2.20, O 2.23, O 2.24, O 2.24, O 2.29, O 2.31", "guest's_Bader_charge_e": 2.07, "cell's_moment_μB": 2.0, "guest's_Hirshfeld_moment_μB": 1.61, "highest_filled_level": {"over_the_film's_valence_edge_eV": -0.94, "share_on_the_guest": 0.71}, "lowest_empty_level": {"over_the_film's_valence_edge_eV": 1.17, "share_on_the_guest": 0.69}, "atoms_within_3.6_Å_of_the_guest_xyz": "O 0.30 -0.02 -2.08; O -0.72 -1.84 0.98; O -0.84 1.30 1.60; O 1.58 1.21 1.02; O -1.83 -0.84 -0.98; O 1.16 -1.96 -0.28; O -1.07 1.96 -0.58; B -1.62 2.07 0.69; B 0.22 -2.74 0.39; Si -1.30 -0.38 -2.51; Si -2.31 -1.75 0.37; Si 0.62 1.74 2.27; O 2.62 0.80 -1.20; Si 1.97 -0.02 -2.41; Si 2.79 1.84 0.02; B 2.07 -2.45 -1.30; O -3.17 -0.92 1.42"}, "cell 2": {"from_its_crystal_eV": 6.63, "charge_correction_in_that_eV": 3.74, "film's_bonds_changed": "none", "neighbours_Å": "O 2.23, O 2.26, O 2.26, O 2.32, O 2.33, O 2.33, O 2.37, O 2.39", "guest's_Bader_charge_e": 2.09, "cell's_moment_μB": 2.0, "guest's_Hirshfeld_moment_μB": 1.64, "highest_filled_level": {"over_the_film's_valence_edge_eV": -1.09, "share_on_the_guest": 0.73}, "lowest_empty_level": {"over_the_film's_valence_edge_eV": 1.38, "share_on_the_guest": 0.7}, "atoms_within_3.6_Å_of_the_guest_xyz": "O -0.31 1.29 -1.79; O 0.71 -0.89 1.95; O -1.59 -0.93 1.30; O -1.15 2.01 0.19; O 0.31 -1.86 -1.37; O 1.66 1.19 1.12; O -1.93 -0.81 -1.11; O 1.83 0.09 -1.55; B -1.32 2.06 -1.19; Si 1.31 1.57 -2.09; Si -0.73 -1.32 2.67; Si 2.02 0.07 2.30; Si -1.16 -1.81 -2.21; Si -2.77 -1.38 0.24; Si 1.78 -1.49 -2.10; O -1.41 1.58 2.61; O 1.81 2.66 -1.04; Si 2.39 2.60 0.48"}}}}, "run_times": ["the guest's starting places, by geometry alone, 2 runs: 11 to 12 s each on 4 vCPUs (AMD EPYC 9755).", "relaxations with a learned potential, and not DFT, 16 runs (111 atoms): 3 to 23 s each on one shared H100.", "relaxations at each charge, in r²SCAN at the searches' cutoff, in our DFT code, 2 runs (111 atoms): 304 to 330 s each on one H100.", "single points in r²SCAN, then r²SCAN+rVV10, then PBEsol, with the search for lower states, in our DFT code, 10 runs (110 to 111 atoms): 58 to 537 s each on 8 vCPUs (AMD EPYC, AMD EPYC 9755).", "single points in HSE06, then DD-PBE0, with the search for lower states, in our DFT code, 2 runs (110 atoms): 16 to 19 s each on one H200.", "single points in HSE06, then DD-PBE0, with the search for lower states, in our DFT code, 8 runs (111 atoms): 29 to 43 s each on one H100.", "relaxations of the film with the guest taken out, in r²SCAN at the searches' cutoff, in our DFT code, 2 runs (110 atoms): 710 to 874 s each on 4 vCPUs (AMD EPYC 9755).", "single points in r²SCAN, with the search for lower states, in our DFT code (110 atoms): 58 s on 8 vCPUs (AMD EPYC 9755).", "the free atom in r²SCAN, in our DFT code (1 atoms): 62 s on 8 vCPUs (AMD EPYC).", "the free atom in r²SCAN+rVV10, in our DFT code (1 atoms): 88 s on 8 vCPUs (AMD EPYC).", "the free atom in PBEsol, in our DFT code (1 atoms): 135 s on 8 vCPUs (AMD EPYC).", "the free atom in HSE06, in our DFT code (1 atoms): 79 s on 8 vCPUs (AMD EPYC).", "the free atom in DD-PBE0, in our DFT code (1 atoms): 145 s on 8 vCPUs (AMD EPYC 9755).", "the guest's own crystal, relaxed in r²SCAN, in our DFT code (1 atoms): 11 s on 8 vCPUs (AMD EPYC).", "the guest's own crystal, relaxed in r²SCAN+rVV10, in our DFT code (1 atoms): 13 s on 8 vCPUs (AMD EPYC).", "the guest's own crystal, relaxed in PBEsol, in our DFT code (1 atoms): 10 s on 8 vCPUs (AMD EPYC)."]}